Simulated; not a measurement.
{"material": "amorphous Si₅₉N₄₁ at 2.867 g/cm³", "family": "covalent amorphous films", "design": {"base": "Si", "second": "N", "second_percent": 41, "third": null, "third_percent": 0, "fourth": null, "fourth_percent": 0, "packing": 104}, "nominal_atomic_percent": {"N": 41.0, "Si": 59.0}, "method": "One cell of this glass, which learned potentials quenched from the melt and DFT then relaxed. One cell's values scatter about the glass's. Springs hindered gas molecules from forming while it was hot, and where there is Si they also hinder any O from bonding to C or H. The density is an input. So fast a quench leaves far more dangling bonds than a real film has, and the composition may really crystallise or unmix. VASP then calculated the cells in r²SCAN+rVV10 at one k-point, without spin. A cell counts as relaxed if no force is over 0.15 eV/Å. A learned potential proposes how the ions follow a strain or a field, and directions in which it slides are pinned. That can leave one cell's modulus a fifth too high. The moduli are Voigt's averages, an upper bound. Neighbours are counted within 0.4 Å of the sum of their covalent radii but not across four-membered rings, and their means are over the atoms other than hydrogen. The mean bond length averages each kind of bond's median, and leaves out bonds to hydrogen. The formation energy is from the elements' crystals and molecules, whose runs had their own cutoff and k-meshes, with no correction. The electrons' responses are plain r²SCAN's. The spectrum is of independent electrons on a finer mesh, with the empty bands raised by HSE06's shift. The index is at 633 nm, from ε∞ in a finite field, with that spectrum's dispersion. A defect's absorption can pull a cell's index below √ε∞.", "check_against_measurements": {"summary": "Against measurements on deposited films, at their measured densities, this method's mean error, and its root-mean-square error in a change, were: Young's modulus 15% high and 31% (9 cases, and 4 with no value); index 31% high and 76% (10 cases, and 7 with no value); dielectric constant κ 4% low and 23% (13 cases, and 1 with no value). Over amorphous materials of all sorts, they were 1% high and 2% for 50 bond lengths, and 1% high and 13% for 53 coordination numbers. The index did no better than predicting no change. No formation energy or thermal conductivity was compared.", "properties": {"Young's modulus": {"bar": "missed, with an error in a change of 31%, against a bar of 22% and 143% for predicting no change", "least_change_taken_as_resolved": "37%"}, "dielectric constant κ": {"bar": "missed, with an error in a change of 23%, against a bar of 15% and 40% for predicting no change", "least_change_taken_as_resolved": "27%"}, "mean bond length": {"bar": "missed, with an error in a change of 2.7% among films, against a bar of 2% and 22% for predicting no change", "least_change_taken_as_resolved": "4%"}, "mean coordination number": {"bar": "missed, with an error in a change of 13% (15% among films), against a bar of 10% and 69% for predicting no change", "least_change_taken_as_resolved": "17%"}}, "failed": {"refractive index": "an error in a change of 76%, against a bar of 3.5% and 18% for predicting no change"}}, "atoms_in_the_cell": {"N": 42, "Si": 60}, "density_g_per_cm3": 2.867, "youngs_modulus_gpa": 216.754, "mean_coordination": 3.588, "mean_bond_length_angstrom": 1.927, "formation_energy_ev_per_atom": -0.662, "pressure_gpa": 1.777, "bulk_modulus_gpa": 149.577, "shear_modulus_gpa": 86.117, "failures": [], "structure_from_the_learned_potential": {"cubic_cell_side_angstrom": 10.961, "positions_angstrom": {"N": [[2.637, 10.937, 3.076], [0.652, 6.406, 4.263], [6.718, 9.158, 10.841], [10.36, 0.373, 10.313], [1.136, 0.102, 7.955], [7.767, 8.288, 6.466], [5.275, 9.784, 4.921], [3.589, 9.086, 7.181], [0.622, 8.901, 2.916], [4.24, 9.304, 9.864], [9.945, 9.844, 6.897], [9.26, 9.185, 1.067], [10.325, 0.393, 2.335], [10.261, 7.24, 7.048], [5.559, 1.535, 5.781], [6.058, 7.484, 8.835], [9.245, 9.413, 4.131], [6.937, 9.295, 2.63], [10.252, 1.725, 6.645], [2.962, 0.242, 5.76], [2.866, 8.488, 4.372], [8.572, 8.756, 8.989], [7.863, 0.173, 5.809], [1.998, 2.469, 7.04], [6.093, 10.133, 7.674], [2.081, 10.808, 10.696], [8.849, 4.68, 0.794], [3.205, 5.639, 3.989], [0.899, 5.868, 8.593], [10.92, 3.213, 8.857], [0.276, 4.541, 6.302], [9.465, 4.606, 4.116], [4.823, 10.852, 1.255], [2.993, 8.748, 1.397], [0.109, 6.356, 1.522], [8.392, 6.931, 0.15], [0.491, 10.958, 4.921], [7.816, 0.373, 0.989], [2.112, 6.801, 6.431], [9.187, 7.12, 2.89], [3.899, 0.738, 8.347], [0.394, 8.751, 9.263]], "Si": [[9.485, 3.085, 0.869], [2.544, 0.867, 7.328], [6.501, 10.234, 1.194], [3.881, 4.445, 9.079], [5.039, 6.272, 8.005], [4.074, 2.034, 9.541], [5.85, 5.19, 6.035], [5.655, 4.826, 10.924], [9.375, 6.196, 1.321], [3.225, 3.702, 6.961], [0.773, 10.424, 9.589], [4.488, 10.067, 8.331], [6.001, 4.988, 2.3], [1.486, 7.317, 9.442], [5.672, 8.615, 3.605], [3.637, 9.6, 5.53], [10.665, 10.216, 3.608], [3.485, 9.982, 0.284], [2.118, 1.619, 10.814], [8.535, 1.778, 6.299], [8.598, 6.095, 4.314], [8.546, 8.797, 2.667], [5.521, 2.931, 6.839], [4.032, 0.902, 2.486], [6.174, 10.89, 6.031], [10.672, 4.867, 9.365], [3.091, 7.502, 7.695], [9.508, 10.877, 0.865], [4.975, 2.159, 4.242], [5.431, 8.133, 10.373], [1.001, 5.792, 0.173], [0.344, 2.995, 7.198], [7.082, 8.708, 8.023], [0.012, 0.157, 6.618], [1.359, 2.897, 3.54], [3.827, 5.643, 2.366], [6.739, 2.95, 3.012], [10.277, 2.083, 2.814], [3.962, 4.361, 4.916], [8.464, 5.044, 8.27], [7.431, 2.895, 8.148], [0.617, 6.123, 6.965], [6.38, 6.398, 4.128], [8.69, 9.624, 5.76], [8.698, 6.76, 6.51], [4.416, 7.743, 1.673], [7.451, 2.034, 1.017], [3.031, 4.689, 0.379], [8.315, 8.546, 10.68], [6.217, 2.643, 10.19], [1.964, 0.798, 4.467], [2.812, 2.764, 1.689], [0.193, 4.698, 4.564], [2.304, 9.261, 2.88], [0.054, 7.291, 2.938], [10.878, 2.125, 10.215], [10.069, 8.616, 8.101], [2.287, 6.879, 4.755], [8.671, 3.013, 4.262], [7.814, 5.436, 10.458]]}}, "structure_relaxed_by_dft": {"cubic_cell_side_angstrom": 10.961, "positions_angstrom": {"N": [[2.625, 10.937, 3.078], [0.645, 6.399, 4.296], [6.733, 9.062, 10.873], [10.361, 0.373, 10.323], [1.125, 0.096, 7.967], [7.774, 8.28, 6.461], [5.277, 9.779, 4.947], [3.598, 9.07, 7.203], [0.621, 8.902, 2.939], [4.268, 9.243, 9.879], [9.951, 9.834, 6.885], [9.248, 9.202, 1.072], [10.277, 0.386, 2.349], [10.268, 7.233, 7.058], [5.559, 1.545, 5.753], [6.063, 7.506, 8.775], [9.245, 9.391, 4.14], [6.947, 9.357, 2.644], [10.235, 1.729, 6.663], [2.956, 0.219, 5.766], [2.856, 8.484, 4.391], [8.574, 8.776, 8.976], [7.865, 0.173, 5.816], [1.977, 2.432, 7.016], [6.098, 10.15, 7.678], [2.087, 10.77, 10.692], [8.919, 4.673, 0.807], [3.172, 5.629, 3.968], [0.904, 5.879, 8.608], [10.94, 3.213, 8.887], [0.286, 4.531, 6.316], [9.464, 4.59, 4.115], [4.81, 10.831, 1.232], [2.988, 8.737, 1.424], [0.178, 6.353, 1.549], [8.556, 6.921, 0.08], [0.481, 0.014, 4.925], [7.771, 0.39, 0.886], [2.125, 6.797, 6.454], [9.204, 7.112, 2.877], [3.897, 0.716, 8.366], [0.379, 8.753, 9.268]], "Si": [[9.485, 3.059, 0.891], [2.542, 0.839, 7.334], [6.491, 10.213, 1.161], [3.789, 4.396, 9.022], [5.041, 6.248, 8.044], [4.025, 2.046, 9.544], [5.779, 5.214, 6.006], [5.67, 5.148, 10.92], [9.456, 6.196, 1.308], [3.204, 3.67, 6.915], [0.769, 10.419, 9.591], [4.503, 10.041, 8.358], [6.023, 5.041, 2.294], [1.47, 7.336, 9.442], [5.689, 8.654, 3.621], [3.633, 9.583, 5.55], [10.658, 10.211, 3.619], [3.487, 9.934, 0.278], [2.123, 1.582, 10.821], [8.519, 1.78, 6.306], [8.607, 6.094, 4.309], [8.546, 8.803, 2.665], [5.537, 2.96, 6.793], [4.02, 0.887, 2.467], [6.174, 10.903, 6.039], [10.673, 4.884, 9.374], [3.096, 7.488, 7.732], [9.476, 10.89, 0.853], [4.972, 2.142, 4.197], [5.449, 8.018, 10.396], [1.041, 5.804, 0.175], [0.338, 2.989, 7.216], [7.084, 8.722, 8.011], [0.005, 0.16, 6.624], [1.346, 2.883, 3.537], [3.842, 5.651, 2.349], [6.724, 2.959, 2.957], [10.261, 2.069, 2.832], [3.926, 4.341, 4.894], [8.478, 5.053, 8.278], [7.412, 2.933, 8.145], [0.625, 6.121, 6.976], [6.403, 6.427, 4.111], [8.687, 9.617, 5.758], [8.7, 6.746, 6.521], [4.437, 7.772, 1.732], [7.415, 2.063, 0.935], [3.027, 4.663, 0.377], [8.347, 8.537, 10.667], [6.116, 2.839, 10.192], [1.965, 0.805, 4.477], [2.778, 2.74, 1.678], [0.196, 4.684, 4.576], [2.303, 9.265, 2.896], [0.067, 7.292, 2.962], [10.901, 2.106, 10.231], [10.069, 8.619, 8.093], [2.284, 6.875, 4.777], [8.644, 3.004, 4.246], [7.869, 5.433, 10.477]]}}, "run_times": ["melt and quenches on learned NEPs in LAMMPS, and an anneal on PET-MAD-S 1.6, 6 runs (98 to 102 atoms): 4,929 to 5,616 s each on 4 vCPUs (AMD EPYC).", "r²SCAN+rVV10 relaxation in VASP, 6 runs (98 to 102 atoms): 346 to 936 s each on 16 vCPUs (AMD EPYC).", "r²SCAN response to a field in VASP, 4 runs (98 to 102 atoms): 1,122 to 3,395 s each on 16 vCPUs (AMD EPYC, Intel Xeon).", "r²SCAN+rVV10 force constants in VASP, 3 runs (98 to 102 atoms): 453 to 677 s each on 16 vCPUs (AMD EPYC, Intel Xeon).", "r²SCAN+rVV10 elastic constants in VASP, 6 runs (98 to 102 atoms): 634 to 1,104 s each on 16 vCPUs (AMD EPYC, Intel Xeon).", "HSE06 levels in VASP, 4 runs (98 to 102 atoms): 80 to 117 s each on 16 vCPUs (AMD EPYC).", "r²SCAN optical spectrum in VASP, 4 runs (98 to 102 atoms): 339 to 485 s each on 16 vCPUs (AMD EPYC).", "a step, with no result: 6,990 s on 16 vCPUs (AMD EPYC)."]}